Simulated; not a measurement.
{"step": "cyclo[CH2CH2CH2CH2CH2CH2CH2CH]* → cyclo[CH2CH2CH2CH2CH2CH2CHCH]* + H*", "face": "Ir(100)", "about": "Part of a network of reactions for the thermal atomic layer deposition of Ir on itself. The slab was cut from the crystal at rev-vdW-DF2's lattice (a = 3.859 Å), and is 7.7 Å thick, with its lowest 60% of atoms held. In rev-vdW-DF2 its surface energy is 22% above that of the lowest face that was tried, (111). In rev-vdW-DF2's tests of this slab with Cl, CO and an adatom, a finer k-mesh than the energies' moved an energy of adsorption by up to 0.009 eV (0.5%), a wider cell (where the site was the same) by 0.02 eV (0.9%), and more held layers by 0.06 eV (3.3%), where the percentages are of those energies' mean size. This face is as it was cut. A real clean Ir(100) takes on a denser, nearly hexagonal top layer, which many adsorbates undo, and which wasn't calculated.", "method": "Plane-wave PAW DFT in our DFT code. rev-vdW-DF2 made the structures and vibrations, from starts that learned potentials proposed, and r²SCAN+rVV10, optB88-vdW and RPBE are single points on those structures. optB88-vdW is close kin to rev-vdW-DF2, so their agreement shows little, and RPBE has no dispersion, so it binds large fragments too weakly. A star marks what is adsorbed. Each fragment is alone in its cell on a clean face, where a film that grows is crowded and rough. Energies are electronic, with no zero-point energy unless they say so. The slab is Ir80, with its lowest 48 atoms held, in a cell of 1.19 nm² by 27.5 Å, with a dipole correction. Its k-mesh is 2×2 shifted for structures and 3×3 shifted for energies, which are extrapolated from a Gaussian smearing of 0.2 eV. Each energy had a search for lower electronic states. rev-vdW-DF2's also tested for a magnet, and the other methods have spin only where it found one. Wavenumbers are with the slab held still, so by the reduced mass the stretch of a bond to one of its atoms is too low, by up to about half where that atom is much the lighter. Reactants and products are each at their lowest found, and apart, from runs that aren't among those timed here. Atoms count as bonded within 1.22 times the sum of their covalent radii plus 0.1 Å, and hollows of different stacking aren't told apart.", "search": "The learned potential PET-MAD began 18 scans and 40 guesses with the bonds half made, and refined the lowest, which it also tried at 24 other places. Another learned potential climbed from 32 copies of the lowest tops. DFT tried 4 of the lowest paths, and a lower one may exist. Moves between sites and conformers are taken to be faster than the step. One calculator jumped between all these structures, which is the likely cause of any warning on its trajectory's energy.", "known_errors": ["Against 15 barriers of small molecules on Ru, Rh, Ir and NiAl, derived from measurements (three are those of functionals that match molecular beams, one of them RPBE), the mean absolute error was 0.41 eV (46% of the mean size) in rev-vdW-DF2, 0.50 (55%) in r²SCAN+rVV10, 0.35 (39%) in optB88-vdW and 0.16 (18%) in RPBE. On average rev-vdW-DF2 put the 7 from the gas 0.56 eV (77%) too low, the 5 splittings on the surface 0.29 eV (31%) too low and the 3 recombinations 0.28 eV (22%) too high. In rev-vdW-DF2, 29 differences between them of over 0.2 eV (0.87 on average) were 58% off, and 86% had the right sign. So rev-vdW-DF2 missed our pass mark (0.2 eV and 25%, with differences under 50% off and 85% right in sign). RPBE met it. Trends between faces are barely tested. No measured case had a halogen, a precursor or a large ligand, or was on Mo or a silicide.", "A random 162 steps were searched again on PET-MAD alone, about three times as hard and from another seed. In rev-vdW-DF2 its top was over 0.1 eV lower (about 14% of a typical barrier) in 24, and that much higher in 11. Only 10 of the lower ones were converged saddles that lead to the products, and those were at most 0.5 eV lower.", "As a test of the program alone, VASP made r²SCAN+rVV10 single points on the same structures for 1099 steps of smaller fragments without spin. Its barriers differed from our DFT code's by a mean 0.004 eV (0.6% of their mean size), and by at most 0.03."], "outcome": "The top is a saddle that was converged on DFT's forces, with a negative curvature along its mode. DFT relaxations from its two sides gave the structures before and after it. Those could stop at 0.05 eV/Å, so either may be a shelf and no true minimum.", "top_above_the_reactants_eV": {"rev-vdW-DF2": 0.16, "r²SCAN+rVV10": 0.11, "optB88-vdW": 0.25, "RPBE": 0.31, "range": "0.20 eV, 96% of their mean size (0.14 eV without RPBE)"}, "reaction_energy_eV": {"rev-vdW-DF2": -0.75, "r²SCAN+rVV10": -0.87, "optB88-vdW": -0.68, "RPBE": -0.53, "range": "0.34 eV, 48% of their mean size (0.19 eV without RPBE)", "signs": "agree"}, "rates": {"about": "By transition-state theory, at kT/h over the highest in free energy of the top and the two sides, with no tunnelling, diffusion or count of equivalent paths. Where two fragments meet, a constant is per site, and is to be multiplied by both coverages. The adsorbate's atoms vibrate harmonically on a rigid slab, with imaginary modes and those under 50 cm⁻¹ raised to that, which understates the entropy of what is loosely bound.", "°C": [200, 300, 400], "forward": {"rev-vdW-DF2_zero_point_change_to_the_top_eV": -0.12, "rev-vdW-DF2_prefactor_over_the_top_at_300_°C_per_s": "3.2e+12", "log10_rate_constant_per_s": {"rev-vdW-DF2": [11.9, 12.1, 12.2], "r²SCAN+rVV10": [12.5, 12.5, 12.6], "optB88-vdW": [11.0, 11.3, 11.5], "RPBE": [10.4, 10.8, 11.1], "range": [2.1, 1.7, 1.5], "range_without_RPBE": [1.5, 1.2, 1.1]}}, "backward": {"rev-vdW-DF2_zero_point_change_to_the_top_eV": -0.01, "rev-vdW-DF2_prefactor_over_the_top_at_300_°C_per_s": "7.4e+12", "log10_rate_constant_per_s": {"rev-vdW-DF2": [3.2, 4.9, 6.1], "r²SCAN+rVV10": [2.4, 4.2, 5.6], "optB88-vdW": [3.0, 4.8, 6.0], "RPBE": [4.0, 5.6, 6.7], "range": [1.6, 1.4, 1.1], "range_without_RPBE": [0.8, 0.7, 0.5]}}}, "in_rev-vdW-DF2": {"apart": {"cyclo[CH2CH2CH2CH2CH2CH2CH2CH]*": "C to 1 Ir; H to 1 Ir", "cyclo[CH2CH2CH2CH2CH2CH2CHCH]*": "C to 1 Ir (×2)", "H*": "H to 2 Ir"}, "along_the_path": {"before": {"eV_against_the_top_on_the_structures_mesh": -0.15, "parting_C21–H22_Å": 1.16, "bonded": "C to 1 Ir; H to 1 Ir"}, "top": {"eV_against_the_top_on_the_structures_mesh": 0.0, "parting_C21–H22_Å": 1.45, "bonded": "C to 1 Ir (×2); H to 1 Ir"}, "after": {"eV_against_the_top_on_the_structures_mesh": -0.6, "parting_C21–H22_Å": 2.43, "bonded": "C to 1 Ir (×2); H to 2 Ir"}}, "at_the_top": {"bonds_to_the_slab_Å": {"C1–Ir(s)": [2.15], "C21–Ir(s)": [2.38], "H22–Ir(s)": [1.71]}, "own_bonds_Å": {"C1–C3": 1.53, "C3–H4": 1.14, "C3–C6": 1.53, "C6–C9": 1.53, "C9–C12": 1.54, "C12–C15": 1.54, "C15–C18": 1.54, "C1–C21": 1.5, "C18–C21": 1.54}, "bader_charge_e": 0.06, "bader_charges_e": {"C1": -0.1, "C3": 0.03, "C6": 0.05, "C9": 0.05, "C12": 0.04, "C15": 0.04, "C18": 0.05, "C21": -0.1}, "work_function_eV": {"clean": 5.81, "with_it": 4.67}, "d_band_centre_of_the_bonded_atoms_when_clean_eV": -2.02, "largest_move_of_a_slab_atom_Å": 0.08, "wavenumbers_cm-1": "764i 34 59 63 120 160 182 191 247 258 308 353 372 458 490 516 591 664 724 767 792 812 832 878 926 943 958 968 1004 1017 1047 1068 1083 1103 1115 1167 1196 1215 1219 1265 1271 1287 1305 1308 1319 1327 1334 1341 1352 1425 1428 1430 1444 1449 1769 2388 2906 2916 2927 2934 2940 2951 2952 2960 2963 2965 2972 2972 2980", "structure_Å": "C1 0.00 0.00 2.15; H2 -0.89 0.54 2.52; C3 1.28 0.57 2.75; H4 2.16 0.35 2.06; H5 1.21 1.67 2.78; C6 1.72 0.02 4.12; H7 1.88 -1.06 4.04; H8 2.71 0.45 4.34; C9 0.79 0.34 5.29; H10 0.74 1.44 5.42; H11 1.28 -0.05 6.20; C12 -0.64 -0.22 5.23; H13 -1.26 0.40 4.56; H14 -1.08 -0.08 6.23; C15 -0.75 -1.70 4.83; H16 -1.52 -2.19 5.45; H17 0.19 -2.23 5.04; C18 -1.18 -1.97 3.37; H19 -2.15 -1.48 3.18; H20 -1.34 -3.05 3.24; C21 -0.16 -1.49 2.32; H22 -1.12 -2.00 1.36; H23 0.80 -2.01 2.45; Ir(s) -0.06 0.46 0.06; Ir(s) -0.04 -2.26 0.08"}}, "run_times": ["a search for a fragment's poses with the learned potential PET-MAD (103 atoms): 1,154 s on 16 vCPUs (Intel Xeon).", "a search for a step's saddles with the learned potential PET-MAD (103 atoms): 1,163 s on 16 vCPUs (Intel Xeon).", "rev-vdW-DF2 search for a saddle and its ends in our DFT code, with the learned potential PET-MAD choosing the steps, 2 runs (103 atoms): 1,212 to 2,877 s each on 16 vCPUs (Intel Xeon).", "rev-vdW-DF2 relaxation of a slab in our DFT code (80 atoms): 58 s on 16 vCPUs (Intel Xeon).", "rev-vdW-DF2 single point on a slab in our DFT code, with a search for lower electronic states, 3 runs (80 to 103 atoms): 70 to 696 s each on 16 vCPUs (AMD EPYC, Intel Xeon).", "r²SCAN+rVV10 single point on a slab in our DFT code, with a search for lower electronic states, 2 runs (80 to 103 atoms): 226 to 261 s each on 16 vCPUs (AMD EPYC).", "optB88-vdW single point on a slab in our DFT code, with a search for lower electronic states, 2 runs (80 to 103 atoms): 65 to 94 s each on 16 vCPUs (AMD EPYC).", "RPBE single point on a slab in our DFT code, with a search for lower electronic states, 2 runs (80 to 103 atoms): 49 to 304 s each on 16 vCPUs (AMD EPYC, Intel Xeon).", "searches for saddles and their ends with a learned potential, and not DFT (103 atoms): 27 s on one shared H100.", "rev-vdW-DF2 force constants of an adsorbate by finite differences in our DFT code, 4 runs (103 atoms): 681 to 2,052 s each on 16 vCPUs (AMD EPYC, Intel Xeon)."]}